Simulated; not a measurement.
{"material": "amorphous La₂O₃", "defect": "holes trapped by the film itself, singly and as a closed-shell pair", "method": "These results are calculated by density functional theory, in the hybrid HSE06 unless a key names another functional. The film is modelled by 6 periodic cells, with no surface, which were chosen from 9 for a low energy and a wide gap. First the learned potential PET-MAD-S 1.6 quenched them from the melt at about 400 K/ps, with springs to keep hot anions from pairing. r²SCAN then aged each by keeping whichever of over 100 local disturbances lowered it, and r²SCAN+rVV10 relaxed it to zero stress. Plain r²SCAN then relaxed its atoms once more. Each site is one cell, with the deepest trap that was found in it at each charge. A pair can lie elsewhere than a single carrier, or switch several bonds, so U needn't be one trap's. Our plane-wave PAW DFT code relaxed each charge at fixed volume and spin, first in r²SCAN (500 eV) from distorted starts and from the neighbouring charges' structures, and then in HSE06 (450 eV) from the best of those, at Γ. Spin–orbit coupling and zero-point motion are left out. Charged cells have Kumagai and Oba's correction, and vertical levels that of Gake et al., both in our own code, with the film's dielectric constants from perturbation theory in r²SCAN, at Γ in one to three of its cells.", "known_error": "In our tests, mostly on vacancies, H and main-group guests in oxides and nitrides, a site's thermodynamic level in HSE06 moved by 0.05 eV in VASP at the same structures (root mean square), by 0.2 in a cell four times as large, and by 0.2 with 60% more starts, which moved a mean of six sites by 0.1. Most hardly moved, and a few by 1 eV or more. Those starts moved HSE06's vertical levels by 0.4 eV, and formation energies in both HSE06 and r²SCAN by 0.2, apart from two sites in Si₃N₄. Where we compared them, HSE06's gaps of such cells lay from about 1.5 eV under measured ones (SiO₂ and AlN) to about 1 over (Nb₂O₅), so whether a level near an edge is in a real film's gap isn't settled.", "check_against_measurements": "In HSE06, eleven vertical levels in amorphous oxides were 0.9 eV from measured absorption, photoemission and detrapping energies (root mean square), which misses our bar of 0.6, though an absorption also has the attraction that these leave out. The error in a change was 1.2 eV, against 2.1 for predicting none. HSE06's thermodynamic levels in two silicate glasses failed against redox potentials in melts: under 80% of pairs were in order, and changes were worse than predicting none. A melt compensates each charge and these cells don't, and the errors follow the defect's charge, by about 1 eV for each unit.", "definitions": "A level is the Fermi level at which two relaxed charges are equal in energy, whatever barrier lies between them. A vertical level keeps the atoms of its first charge, and has no attraction between electron and hole. Each method's edges are its own highest filled and lowest empty levels of the same cell with nothing added. They can be tail states, and they and the film's own traps can lie on the miscoordinated atoms that a fast quench leaves. U is the level at which a charge gains an electron less that at which it loses one. A carrier counts as spread if under about half of it lies in a sphere of 15 atoms' volume. So small a cell can't hold a shallow, hydrogen-like state. A state with no unpaired electron is spin-restricted. Each method has its own state of each charge, which is the lowest that it found, except that one with a spread carrier has to be 0.7 eV lower to count. Charges that weren't tried can be lower, as the film itself can trap further carriers. A bond is any contact within 0.45 Å of the covalent radii's sum that no third atom bridges at over 80°. An atom's spin or share is that in its Voronoi cell.", "charges_tried": ["+2", "+1", "0"], "site": "1 of 6", "the_host_cells_atoms_by_number_of_bonds_in_r2scan": {"La": {"5": 2, "6": 22, "7": 17, "8": 1}, "O": {"3": 2, "4": 44, "5": 15, "6": 2}}, "structure_before_relaxing_made_from_the_r2scan_host": {"lattice_angstrom": [[12.027, 0.23, 0.23], [0.225, 12.414, -0.317], [0.245, -0.328, 12.133]], "positions_angstrom": {"La1": [8.21, 11.82, 6.51], "La2": [6.06, 0.1, 10.28], "La3": [2.31, 11.12, 9.7], "La4": [4.23, 10.18, 3.52], "La5": [5.82, 3.58, 11.82], "La6": [10.24, 11.91, 10.28], "La7": [8.06, 4.83, 2.61], "La8": [2.68, 5.59, 10.48], "La9": [1.64, 2.22, 10.28], "La10": [10.46, 7.85, 5.32], "La11": [8.44, 8.94, 8.68], "La12": [3.69, 0.41, 1.14], "La13": [8.68, 6.9, 11.78], "La14": [6.08, 7.59, 5.55], "La15": [1.89, 1.33, 4.78], "La16": [4.69, 2.47, 7.89], "La17": [1.86, 6.72, 3.96], "La18": [10.92, 2.04, 8.06], "La19": [7.89, 3.05, 5.91], "La20": [10.48, 9.98, 0.78], "La21": [12.02, 8.44, 9.94], "La22": [5.65, 0.74, 4.33], "La23": [10.21, 0.74, 4.25], "La24": [6.44, 10.21, 0.36], "La25": [6.69, 5.4, 8.74], "La26": [4.8, 11.11, 6.89], "La27": [12.77, 10.44, 3.64], "La28": [10.15, 3.08, 11.61], "La29": [5.02, 7.0, 1.94], "La30": [11.16, 4.2, 4.68], "La31": [8.05, 9.98, 3.64], "La32": [2.45, 8.18, 7.1], "La33": [12.13, 0.87, 1.32], "La34": [2.09, 3.74, 1.67], "La35": [11.43, 6.48, 1.63], "La36": [10.75, 5.68, 8.29], "La37": [7.64, 1.15, 1.41], "La38": [1.79, 4.49, 6.97], "La39": [4.96, 8.41, 9.93], "La40": [-0.36, 10.62, 6.63], "La41": [4.68, 4.27, 4.52], "La42": [2.13, 8.89, 0.52], "O43": [6.67, 15.31, 3.55], "O44": [10.18, 0.83, 12.66], "O45": [6.18, 3.08, 9.66], "O46": [8.02, 11.68, 11.45], "O47": [12.71, 5.19, 3.24], "O48": [3.74, 9.72, 8.36], "O49": [10.08, 10.51, 5.04], "O50": [8.19, 8.41, 5.53], "O51": [3.61, -0.27, 5.23], "O52": [4.93, 5.98, 10.16], "O53": [11.24, 11.61, 2.31], "O54": [4.13, 9.05, 5.65], "O55": [0.99, 9.72, 8.24], "O56": [7.79, 3.27, 0.75], "O57": [0.81, 8.76, 5.38], "O58": [8.37, 9.17, 1.33], "O59": [9.26, 3.05, 3.93], "O60": [9.66, 4.15, 6.99], "O61": [2.84, 3.67, 8.86], "O62": [6.36, 1.2, 6.61], "O63": [0.34, 0.31, 9.21], "O64": [3.15, 6.08, 5.79], "O65": [12.26, -0.14, 5.5], "O66": [0.18, 1.83, 3.12], "O67": [6.65, 5.93, 0.74], "O68": [6.82, 10.91, 8.23], "O69": [5.76, 1.3, 12.34], "O70": [12.46, 2.97, 6.36], "O71": [11.65, 3.73, 9.54], "O72": [9.92, 6.11, 3.69], "O73": [10.47, 8.05, 7.76], "O74": [12.19, 3.25, 0.33], "O75": [6.25, 5.93, 3.83], "O76": [5.4, -0.7, 2.39], "O77": [9.75, 11.13, 8.1], "O78": [3.37, 2.08, 2.91], "O79": [2.57, 8.07, 10.4], "O80": [2.37, 11.26, 1.96], "O81": [3.37, 2.91, 5.96], "O82": [1.17, 6.3, 8.57], "O83": [11.95, 6.03, 6.03], "O84": [6.0, 8.74, 3.21], "O85": [3.52, 5.35, 2.78], "O86": [7.18, 8.46, 10.69], "O87": [1.92, 6.2, 12.65], "O88": [3.96, 0.41, 8.9], "O89": [8.23, 12.45, 3.33], "O90": [9.57, 5.42, 0.74], "O91": [2.79, 8.46, 2.81], "O92": [9.47, 1.61, 9.86], "O93": [2.41, 12.83, 11.41], "O94": [6.44, 10.93, 5.06], "O95": [6.06, 4.38, 6.74], "O96": [6.32, 7.57, 7.95], "O97": [8.83, 6.16, 9.56], "O98": [11.71, 8.67, 2.54], "O99": [3.4, 3.55, 11.76], "O100": [4.47, 8.76, 0.38], "O101": [9.95, 9.49, 10.46], "O102": [0.57, 10.22, 11.31], "O103": [11.13, 7.52, 11.95], "O104": [4.73, -1.43, 11.38], "O105": [9.4, 1.2, 6.42]}}, "gap_in_hse06_ev": 4.92, "gap_in_r2scan_ev": 3.86, "levels": [{"charges": "+2/+1", "above_valence_edge_in_hse06_ev": 1.75, "below_conduction_edge_in_hse06_ev": 3.18, "above_valence_edge_in_r2scan_ev": 0.66}, {"charges": "+1/0", "above_valence_edge_in_hse06_ev": 0.8, "below_conduction_edge_in_hse06_ev": 4.12, "above_valence_edge_in_r2scan_ev": 0.13}, {"charges": "+2/0", "above_valence_edge_in_hse06_ev": 1.27, "below_conduction_edge_in_hse06_ev": 3.65, "above_valence_edge_in_r2scan_ev": 0.4}], "vertical_levels": [{"from_charge": "+1", "to_charge": "0", "above_valence_edge_in_hse06_ev": 2.62, "below_conduction_edge_in_hse06_ev": 2.3}], "u_by_charge_in_hse06_ev": {"+1": -0.94}, "states_in_hse06": [{"charge": "+2", "unpaired_electrons": 0, "carriers": "bound", "lowest_of_the_charges_tried_at_fermi_levels": "below 1.27 eV", "correction_included_in_hse06_ev": 0.25, "new_bonds_between_anions": ["O71–O92 at 1.47 Å"], "trapped_pairs": [{"what": "two holes, in a new bond", "mainly_on": [{"atom": "O71", "bonds": "O at 1.47, La at 2.54, La at 2.64, La at 2.79 Å"}, {"atom": "O92", "bonds": "O at 1.47, La at 2.48, La at 2.50, La at 2.58 Å"}]}], "other_minima": [{"uncorrected_energy_over_this_in_hse06_ev": 0.16, "unpaired_electrons": 0}], "unpaired_electrons_tried_in_either_method": [0], "starts": {"HSE06": 2, "r²SCAN": 18}, "largest_force_ev_per_angstrom": 0.044, "relaxed_positions_of_atoms_that_moved_over_0.15_angstrom": {"La1": [8.27, 12.15, 6.66], "La3": [2.28, 11.0, 9.8], "La6": [10.5, 11.73, 10.31], "La9": [1.85, 2.09, 10.37], "La10": [10.04, 7.21, 5.41], "La11": [8.32, 8.81, 8.66], "La18": [11.39, 1.48, 7.76], "La19": [7.9, 3.32, 5.8], "La28": [10.31, 3.11, 11.68], "La30": [11.25, 4.05, 4.5], "La31": [7.98, 10.03, 3.77], "La34": [2.19, 3.9, 1.61], "La36": [10.63, 5.56, 8.27], "La40": [-0.61, 10.1, 6.57], "La42": [2.1, 8.7, 0.54], "O44": [10.27, 0.87, 12.49], "O49": [9.73, 10.88, 5.2], "O51": [3.71, -0.23, 5.33], "O56": [7.9, 3.25, 0.6], "O60": [9.21, 5.22, 6.48], "O62": [6.44, 1.43, 6.55], "O63": [0.45, 0.32, 9.51], "O65": [12.13, -0.19, 5.81], "O68": [7.01, 10.98, 8.27], "O71": [11.67, 3.53, 9.4], "O72": [9.92, 5.99, 3.46], "O77": [10.19, 11.96, 8.07], "O80": [2.32, 11.61, 2.34], "O82": [0.95, 6.11, 8.66], "O83": [12.0, 5.85, 5.97], "O89": [8.2, 12.5, 3.19], "O92": [10.26, 3.18, 9.2], "O93": [2.49, 12.73, 11.54], "O94": [6.56, 11.13, 5.18], "O95": [5.95, 4.48, 6.7], "O98": [11.91, 8.75, 2.31], "O101": [10.01, 9.56, 10.23], "O105": [9.45, 1.63, 6.41]}}, {"charge": "+1", "unpaired_electrons": 1, "carriers": "bound", "correction_included_in_hse06_ev": 0.06, "atoms_with_most_spin": [{"atom": "O101", "spin": 0.59, "bonds": "La at 2.44, La at 2.52, La at 2.56, La at 2.77, La at 2.88 Å"}, {"atom": "O103", "spin": 0.39, "bonds": "La at 2.41, La at 2.42, La at 2.48, La at 2.48 Å"}], "other_minima": [{"uncorrected_energy_over_this_in_hse06_ev": 0.24, "unpaired_electrons": 1}, {"uncorrected_energy_over_this_in_hse06_ev": 0.35, "unpaired_electrons": 1}], "unpaired_electrons_tried_in_either_method": [1], "starts": {"HSE06": 6, "r²SCAN": 9}, "largest_force_ev_per_angstrom": 0.014, "relaxed_positions_of_atoms_that_moved_over_0.15_angstrom": {"La11": [8.35, 8.8, 8.6], "O52": [4.84, 6.07, 10.07], "O77": [9.76, 10.96, 8.19], "O78": [3.21, 2.04, 2.8], "O98": [11.84, 8.78, 2.27], "O101": [9.89, 9.1, 10.63], "O102": [0.35, 10.35, 11.14], "O103": [10.99, 7.59, 11.81]}}, {"charge": "0", "unpaired_electrons": 0, "lowest_of_the_charges_tried_at_fermi_levels": "above 1.27 eV", "unpaired_electrons_tried_in_either_method": [0], "starts": {"HSE06": 2, "r²SCAN": 5}, "largest_force_ev_per_angstrom": 0.007, "relaxed_positions_of_atoms_that_moved_over_0.15_angstrom": {"O78": [3.22, 2.05, 2.82], "O97": [8.81, 6.01, 9.66], "O98": [11.8, 8.71, 2.38]}}]}